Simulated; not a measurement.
{"property": "XPS core-level shifts at a defect", "host": "zinc-blende GaAs", "formula": "GaAs", "space_group": "F-43m", "defect": "Be on a site of Ga next to Se on a site of As", "symbol": "Be_Ga–Se_As(0)", "charge": 0, "series": ["Core-level shifts of Be in zinc-blende GaAs", "Core-level shifts of Se in zinc-blende GaAs", "Core-level shifts of the host's atoms around a guest on a site of Ga next to Se on a site of As in zinc-blende GaAs"], "method": "Every value is calculated by DFT, and not measured, in the plane-wave PAW program VASP 6.6.1. The cell has 216 sites, on a lattice from r²SCAN in our DFT code, with one mean-value k-point, a cutoff of 410 eV, a finer grid for the density than usual and the PAW files As_GW, Be_GW, Ga_GW and Se_GW. The Ga that gets a hole has Ga_d_GW instead, whose d shell is in the valence, both with the hole and without, but not in the relaxation or the table of atoms. The start is the lowest state of this charge in an earlier search of many sites, shapes and spins, in r²SCAN and HSE06. Its relaxation is in the meta-GGA r²SCAN, as a closed shell. That state's bonds, charges and core levels are used to choose at most three atoms, within 5.5 Å of the defect. On that structure, r²SCAN, the screened hybrid HSE06 and the GGA PBEsol give each one's binding energy as the difference of two total energies (ΔSCF), without and with a whole core hole. Its electron leaves the cell, the valence electrons relax, and the atoms and the other core electrons are held. The hole has no spin, and there is no spin–orbit coupling. Such an energy holds a constant of the PAW file, so only its shift is given, from a reference in the same supercell. Our own code aligns each cell with the perfect one by its far atoms' core levels, and takes out the potential of a charged defect's images, as Kumagai and Oba's point charges (Phys. Rev. B 89, 195205) in the crystal's calculated static permittivity. Bader charges are from critic2, with the smooth valence density summed in the whole density's basins, so they can differ from all-electron ones. The warm-ups start from neutral atoms' density, which in a charged cell draws a harmless warning from VASP's mixer (BRMIX).", "definitions": "A positive shift is to a higher binding energy. It's that between two peaks of one sample, with one Fermi level, in the limit of few defects. A defect that moves the Fermi level also moves all the peaks together, which isn't counted. A charged defect's own potential is counted, with no screening by free carriers or by a nearby defect of the other sign. The initial-state part is from the Kohn–Sham core level in the ground state, and the screening part is the rest, which is negative where the electrons screen the hole better than at the reference. The final state is the one that an SCF with a closed shell reached, and there are no satellites, widths or intensities. Few atoms lie beside a dilute defect, so a shift doesn't show that its peak could be seen. A small v is a vacancy.", "lab_check": "This method missed its lab check, whose mark was a mean miss of 25%. On 36 shifts of a host's atom with one or two known bonds changed, r²SCAN's mean miss was 0.63 eV, or 56% of the measured shifts' mean size (59% in HSE06 and 52% in PBEsol). Of the 34 that were measured at 0.3 eV or more, it gave 33 the right sign and 1 almost no shift, but it gave the smaller shift of Si–H in silicon the wrong sign. All are lines of O, C, Si, Ge or As, so no metal's line was checked, and none was measured at a lone defect in a bulk crystal. They are of the same bond at a surface, at an interface or in a film, where its strain, screening and charge differ. Our shift was too large in 13 of the 14 where our defect was charged (mostly O–H), and too small in 15 of the 22 where it was neutral. On 6 shifts between two forms of a guest, mostly in heavily doped or implanted samples, r²SCAN's mean miss was 2.55 eV (89%), with every sign right. Most of that miss is from two shifts in SiO₂ between forms of opposite charge, which it made about 2.5 times too large.", "known_error": "In our tests in r²SCAN, a cell about twice as large moved 35 shifts at 16 charged defects by a mean 0.02 eV (1.5% of their mean size) and at most 0.08, and 12 shifts at 6 neutral ones by a mean 0.04 eV (6%) and at most 0.15, at a deep defect in silicon. A cutoff of 600 eV with harder PAW files for the light elements moved 20 shifts by a mean 0.01 eV (0.7%). Like atoms' core levels in the perfect cells differ by up to 0.04 eV, and mostly by under 0.01, so a shift of under 0.1 eV means little. Searching 61 defects again, with three times the random moves, found a lower state at 7 of their 183 stable charges (4%).", "notes": ["With one k-point, atoms that should be alike beside a deep defect in silicon can differ in their places and shifts, and the most shifted of them is the one given. This host's narrow gap probably gives it the same error.", "For Be 1s, r²SCAN's initial-state shifts are rough, and so are its screening parts. The whole shifts aren't affected."], "lines": [{"line": "Be 1s", "atom": "Be1", "which": "the defect's own Be", "neighbours_in_r²SCAN": "3 As at 2.28 Å and 1 Se at 2.39 Å", "Bader_charge_in_r²SCAN_e": 1.55, "against": "the line of Be_Ga(-1) in the same crystal", "note": "With the hole in the reference the far atoms feel only part of the charge that they do of a hole in the perfect crystal (69% in PBEsol). So some charge may have fallen towards that hole, or another final state may lie close by, and this shift is less sure.", "shift_eV": {"r²SCAN": 0.7, "HSE06": 0.71, "PBEsol": 0.64}, "agreement_between_methods": "The three methods agree on the sign. They span 0.07 eV, or 10% of their mean size.", "alignment_and_images_included_in_r²SCAN_eV": 0.17, "reference_sites_in_r²SCAN": [{"neighbours": "4 As at 2.29 to 2.30 Å", "Bader_charge_e": 1.54}]}, {"line": "Se 3d", "atom": "Se2", "which": "the defect's own Se", "neighbours_in_r²SCAN": "1 Be at 2.39 Å and 3 Ga at 2.55 Å", "Bader_charge_in_r²SCAN_e": -0.89, "against": "the line of Se_As(+1) in the same crystal", "shift_eV": {"r²SCAN": -0.32, "HSE06": -0.33, "PBEsol": -0.29}, "agreement_between_methods": "The three methods agree on the sign. They span 0.04 eV, or 13% of their mean size.", "parts_in_r²SCAN_eV": {"initial_state": -0.37, "screening": 0.05}, "alignment_and_images_included_in_r²SCAN_eV": -0.19, "reference_sites_in_r²SCAN": [{"neighbours": "4 Ga at 2.56 Å", "Bader_charge_e": -0.73}]}, {"line": "Ga 2p", "atom": "Ga7", "which": "the Ga whose bonds the defect changes most, or one of several such, which is on or near a site of its own, 2.6 Å from the nearest part of the defect", "neighbours_in_r²SCAN": "3 As at 2.44 to 2.45 Å and 1 Se at 2.55 Å", "Bader_charge_in_r²SCAN_e": 0.72, "against": "the line of Ga in the perfect crystal", "shift_eV": {"r²SCAN": 0.33, "HSE06": 0.35, "PBEsol": 0.29}, "agreement_between_methods": "The three methods agree on the sign. They span 0.06 eV, or 19% of their mean size.", "parts_in_r²SCAN_eV": {"initial_state": 0.29, "screening": 0.04}, "alignment_and_images_included_in_r²SCAN_eV": -0.02, "reference_sites_in_r²SCAN": [{"neighbours": "4 As at 2.45 Å", "Bader_charge_e": 0.67}]}], "structure_in_r²SCAN": {"shape": "One Be lies on a 4-fold site of Ga, with 3 As at 2.28 Å and 1 Se at 2.39 Å. One Se lies on a 4-fold site of As, with 1 Be at 2.39 Å and 3 Ga at 2.55 Å. Those two atoms are 2.39 Å apart.", "largest_force_eV_per_Å": 0.03, "triplet_above_the_closed_shell_at_this_structure_and_k_point_eV": 1.53, "references": {"Be_Ga(-1)": "One Be lies on a 4-fold site of Ga, with 4 As at 2.29 to 2.30 Å.", "Se_As(+1)": "One Se lies on a 4-fold site of As, with 4 Ga at 2.56 Å."}, "primitive_cell_Å": ["2.8340 -2.8341 0.0000", "-2.8340 0.0000 -2.8340", "2.8340 2.8341 0.0000"], "supercell_matrix": [[3, 6, 3], [3, 0, 3], [3, 0, -3]], "nearest_image_Å": 17}, "run_times": ["r²SCAN relaxation in VASP, with core levels and a triplet's single point, 3 runs (216 atoms): 892 to 1,682 s each on 16 vCPUs (AMD EPYC, Intel Xeon).", "r²SCAN relaxation of the perfect cell in VASP, with core levels (216 atoms): 655 s on 16 vCPUs (AMD EPYC).", "r²SCAN single point in VASP, and its Bader charges in critic2, 4 runs (216 atoms): 850 to 1,088 s each on 16 vCPUs (AMD EPYC, Intel Xeon).", "r²SCAN single points without a core hole and with each, in VASP, from a semilocal warm-up, 6 runs (216 atoms): 730 to 1,596 s each on 16 vCPUs (AMD EPYC, Intel Xeon).", "HSE06 single point without a core hole, in VASP, from a semilocal warm-up, 6 runs (216 atoms): 1,405 to 2,547 s each on 16 vCPUs (AMD EPYC, Intel Xeon).", "HSE06 single point with a core hole, in VASP, from a semilocal warm-up, 7 runs (216 atoms): 1,613 to 2,375 s each on 16 vCPUs (AMD EPYC, Intel Xeon).", "PBEsol single points without a core hole and with each, in VASP, from a semilocal warm-up, 6 runs (216 atoms): 308 to 630 s each on 16 vCPUs (AMD EPYC, Intel Xeon).", "PBEsol single point without a core hole, in VASP, from a semilocal warm-up (216 atoms): 140 s on 16 vCPUs (Intel Xeon)."]}